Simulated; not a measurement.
{"formula": "Ba2ZnSbTe5", "space_group": "Cmc2_1", "property": "Bader charges", "method": {"name": "r²SCAN+rVV10, with Bader's analysis of the density", "program": "our DFT code", "known_error": "In our tests on over 100 crystals, our DFT code's and VASP's mean charges of an element differed by 0.01 e in the median, and by about 0.3 e at most, in perchlorates, where our DFT code's match a calculation with all the electrons."}, "notes": ["Sites are numbered by element in the order of the structure's list, and are given only where an element's atoms differ by 0.05 e or more.", "A Bader charge is not an oxidation state: in a salt it's usually smaller, and in an alloy it also counts how the atoms share the space.", "Our own script averages the atoms' charges, and gives any maximum of the density on a bond between two like atoms of a non-metal or metalloid to those atoms.", "Electrons between the atoms, as in an electride, count as an atom's unless the density has a maximum there.", "The values leave out spin–orbit coupling."], "structure": {"cell": {"a": 4.58, "b": 21.945, "c": 12.544}, "sites": [["Ba", "4a", 0, 0.1138, 0], ["Ba", "4a", 0, 0.115, 0.4181], ["Zn", "4a", 0, 0.4543, 0.1393], ["Sb", "4a", 0, 0.232, 0.7081], ["Te", "4a", 0, 0.081, 0.7194], ["Te", "4a", 0, 0.2732, 0.0448], ["Te", "4a", 0, 0.2738, 0.3706], ["Te", "4a", 0, 0.3637, 0.7087], ["Te", "4a", 0, 0.4998, 0.9529]], "relaxed_in": "r²SCAN+rVV10", "starting_structure": "a calculated one from the Alexandria database"}, "values": {"mean_charges_e": {"Ba": 1.4, "Zn": 0.52, "Sb": 0.54, "Te": -0.77}, "charges_of_unlike_sites_e": {"Te1": -0.77, "Te2": -0.55, "Te3": -0.54, "Te4": -0.97, "Te5": -1.04}, "mean_basin_volumes_Å3": {"Ba": 28.4, "Zn": 19.6, "Sb": 26.1, "Te": 42.5}}, "ground_state": {"method": "r²SCAN+rVV10", "program": "our DFT code", "energy_above_hull_meV_per_atom": 66, "magnetic_order": "none"}, "run_times": {"this_property": ["Our DFT code, r²SCAN+rVV10 single point with Bader charges (18 atoms, 192 k-points): 68 s on 16 vCPUs (AMD EPYC)."]}}